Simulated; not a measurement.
{"formula": "BaYFe4O7", "space_group": "P2_1", "property": "band gap and magnetic moments under pressure", "method": {"name": "r²SCAN+U (U = 2.5 eV on Fe), from cells of slightly less and more volume with the shape and atoms relaxed, at 0 K", "program": "dft", "known_error": "In our tests of r²SCAN on nine mostly stiff crystals without moments, the gap's dE/d ln V was on average 1.0 eV from the measured one and its dE/dP 7 meV per GPa, though a soft crystal's error per GPa can be many times that, and those tests say nothing of a magnet's slopes."}, "notes": ["The remaining notes are on the crystal's structure and ground state.", "In our tests on oxides, the gap in r²SCAN with a U missed measured ones by 0.5 eV on average, and was about as often too wide as too narrow.", "r²SCAN+U can choose the wrong magnetic order, or give one to a crystal that really has none.", "With a U, an order of the d orbitals can distort a crystal far more than it really does."], "caution": "The crystal's structure or ground state is in some doubt; see the notes after the results.", "values": {"gap_slope_with_pressure_meV_per_GPa": -14.9, "gap_slope_with_log_volume_eV": 1.71, "least_direct_gap_slope_with_log_volume_eV": 1.21, "log_moment_slope_with_log_volume": 0.11, "hydrostatic_bulk_modulus_GPa": 115}, "structure": {"cell": {"a": 6.266, "b": 9.175, "c": 6.293, "beta": 91}, "sites": [["Ba", "2a", 0.231, 0, 0.2657], ["Y", "2a", 0.2461, 0.2522, 0.7521], ["Fe", "2a", 0.0088, 0.8739, 0.768], ["Fe", "2a", 0.2433, 0.6263, 0.4941], ["Fe", "2a", 0.2835, 0.63, 0.9729], ["Fe", "2a", 0.4971, 0.87, 0.7302], ["O", "2a", 0.029, 0.2422, 0.4579], ["O", "2a", 0.0482, 0.7785, 0.0344], ["O", "2a", 0.219, 0.4961, 0.74], ["O", "2a", 0.2377, 0.495, 0.2322], ["O", "2a", 0.2441, 1, 0.7195], ["O", "2a", 0.4381, 0.2194, 0.0564], ["O", "2a", 0.4573, 0.776, 0.4374]], "relaxed_in": "r²SCAN+U (U = 2.5 eV on Fe)", "starting_structure": "a calculated one from the Materials Project"}, "ground_state": {"method": "r²SCAN+U", "program": "dft", "energy_above_hull_meV_per_atom": 39, "band_gap_eV": 1.68, "magnetic_order": "ferrimagnetic"}, "notes_on_the_results": {"notes": ["With 2% less and more volume (steps of 0.02 in ln V), and the shape and atoms relaxed, in the same magnetic order, the pressure changes by +2.40 and −2.21 GPa, which is a bulk modulus of 115 GPa. Each 1% of volume changes a by 0.47%, b by 0.14% and c by 0.38%, and the angles too.", "The r²SCAN+U gap changes by −32 meV when squeezed and by +36 meV when stretched, so dE/d ln V is 1.71 eV and dE/dP is −14.9 meV per GPa.", "The least direct gap changes by −23 meV when squeezed and by +26 meV when stretched, so its dE/d ln V is 1.21 eV and its dE/dP is −10.5 meV per GPa.", "The integral of the spin density's size, which is 1.24 μB per atom, changes by −0.22% when squeezed and by +0.21% when stretched, so d ln m/d ln V is 0.11. The net moment doesn't change.", "The remaining notes are on the crystal's structure and ground state.", "The crystal's relaxation began in space group F-43m with 13 atoms in the primitive cell, and didn't keep that symmetry.", "The lowest calculated mixture of competing phases rests on the fitted energy of Fe, with which that metal's compounds are usually off by 0.1 eV for each of its atoms, and seldom by over 0.3. Alloys and other metal-rich compounds of Fe are left out in r²SCAN+U, and one of them might lower the mixture."]}, "run_times": {"this_property": ["r²SCAN+U relaxation in a fixed cell, 7 runs (26 atoms, 96 k-points, spin-polarised): from 2.5 min (4 steps) to 5.4 min (8 steps) on 16 vCPUs (AMD EPYC), summing to 24 min.", "r²SCAN+U single point with band energies, 3 runs (26 atoms, 96 k-points, spin-polarised): from 76 s to 99 s (both of those: bands at 57 k-points) on 16 vCPUs (AMD EPYC), summing to 4.2 min.", "Together these used 7.6 vCPU-hours."]}}